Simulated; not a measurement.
{"material": "CuPd(110) on LaScO₃(001) (orthorhombic perovskite structure)", "family": "metal films on oxides and halides", "design": {"metal": "CuPd(110)", "substrate": "LaScO3(001)"}, "interface": "CuPd(110) on LaScO₃(001) (orthorhombic perovskite structure)", "metal_structure": "caesium chloride", "model": "A clean film on a clean face, at 0 K. It is strained to a common cell with at least six of its atoms to a layer, and never to a smaller one or a multiple of that, even where the two lattices match, so it usually meets the face at many different sites. The work of adhesion is the work to part them, or twice the metal's surface energy if that is less. The contact angle follows from it by the Young–Dupré equation.", "method": "r²SCAN+rVV10 with PAW at 450 eV, in the DFT code. The learned potential PET-MAD searched for the face's reconstruction and the film's placing, and DFT relaxed the lowest that it found, with the ceramic's lower half held and the film's outer layers rigid. There is no dipole correction. Each material's crystal and surface energy, and an insulator's band edges, were calculated once beforehand, and aren't among this design's timed runs.", "check_against_measurements": {"summary": "The work of adhesion was compared with published wetting, mostly read at second hand (Harding 1970, Ogino 1973, Li 1992, Gladkikh 2015, and others). Nearly all is of liquid drops, whose works were divided by 0.78, the median ratio of the liquids' measured tensions to the calculated surface energies. On 46 pairs, changes were 0.73 J/m² off, against 0.84 for predicting none, but changes of substrate alone were no better than predicting none, and Fe, Co and Ni on silica came out about 1 J/m² too low. So the least change is supported only for a change of metal. A single contact angle, fitted to all pairs, does better, at 0.60. Pairs that reacted in the laboratory were left out, though some are allowed here, such as Ti on MgO. The angle was not scored, and the height and the barrier are unchecked. Three pairs that were found later, on Y₂O₃ and BaTiO₃, were missed by 0.4 to 0.6 J/m², and leave those figures nearly as they are. Only 16 of the listed crystals were compared, so the rest are unchecked, as are films of Sb, Bi and compounds.", "properties": {"work of adhesion": {"bar": "missed, with an error in a change of 0.73 J/m² where at most 0.45 was allowed, and 73% of signs right where 80% were needed", "least_change_taken_as_resolved": "0.8 J/m²"}}, "failed": {"a work of adhesion's change between two substrates": "an error in a change of 0.68 J/m², against a bar of 0.45 and 0.60 for predicting no change"}}, "known_limit": "The work to part is the strained film's, while the metal's surface energy is the unstrained one. The contact angle, the cap on the work of adhesion and any interface energy therefore mix the two, and may be biased where the strain changes the film's area by over 5%, as it does in this cell. The size of that bias wasn't calculated.", "warnings": ["The film is perfectly ordered, and none of its elements is let gather at a face. Its contact angle is only formal."], "work_of_adhesion_J_per_m2": 1.45, "work_to_part_J_per_m2": 1.45, "work_to_part_before_sides_relax_J_per_m2": 1.64, "work_to_part_by_PET_MAD_J_per_m2": 1.06, "given_back_as_sides_relax_J_per_m2": {"film": 0.07, "ceramic": 0.12}, "contact_angle_degrees": 105, "metal_surface_energy_J_per_m2": 1.95, "ceramic_surface_energy_mean_of_both_faces_J_per_m2": 1.52, "first_layer_above_highest_ceramic_atom_angstrom": 2.0, "first_layer_to_nearest_ceramic_atom": {"Cu–O": {"least_angstrom": 1.93, "mean_angstrom": 2.6, "film_atoms": 4, "film_atoms_near_the_least": 2, "near_means_within_angstrom": 0.35}, "Cu–La": {"least_angstrom": 3.54, "mean_angstrom": 3.62, "film_atoms": 4, "film_atoms_near_the_least": 4, "near_means_within_angstrom": 0.35}, "Cu–Sc": {"least_angstrom": 3.18, "mean_angstrom": 3.19, "film_atoms": 4, "film_atoms_near_the_least": 4, "near_means_within_angstrom": 0.35}, "Pd–O": {"least_angstrom": 2.29, "mean_angstrom": 2.98, "film_atoms": 4, "film_atoms_near_the_least": 1, "near_means_within_angstrom": 0.35}, "Pd–La": {"least_angstrom": 2.85, "mean_angstrom": 3.42, "film_atoms": 4, "film_atoms_near_the_least": 2, "near_means_within_angstrom": 0.35}, "Pd–Sc": {"least_angstrom": 3.4, "mean_angstrom": 4.03, "film_atoms": 4, "film_atoms_near_the_least": 2, "near_means_within_angstrom": 0.35}}, "in_the_top_angstrom_of_a_cell_of_the_bare_face": "3 O, 2 La and 2 Sc", "area_angstrom2": 46.6, "film_principal_strains": [-0.0263, -0.0379], "angle_as_laid_between_film_shortest_in_plane_bond_and_face_shortest_repeat_degrees": 54.4, "k_mesh": [5, 3, 1], "electron_barrier_with_HSE06_edges_eV": 2.95, "ceramic_HSE06_gap_on_its_mesh_eV": 5.86, "barrier_range_over_the_middle_atoms_eV": 0.37, "barrier_definition": "The bulk's HSE06 conduction edge, lined up on the electrostatic potential at the slab's middle atoms, less the slab's r²SCAN+rVV10 Fermi level. The range is the span of those atoms' line-ups. That span is between single sites of a thin, relaxed slab, and isn't the mean's error. In 173 test designs the innermost atoms alone moved the mean by at most about 0.25 eV.", "bulk_HSE06_and_r2SCAN_edges_seconds_on_16_CPUs": 309, "crystals": ["LaScO₃ is indexed in Pnma, with a = 5.776 Å, b = 8.071 Å, c = 5.665 Å, as DFT relaxed it. It started from the Crystallography Open Database's entry 1532823, which PET-MAD relaxed first.", "CuPd is indexed in Pm-3m, with a = 2.966 Å, as DFT relaxed it. It started from the Crystallography Open Database's entry 9008813, which PET-MAD relaxed first."], "structure_relaxed_by_PET_MAD": {"cell_angstrom": [[5.776, 0.0, 0.0], [0.0, 8.071, 0.0], [0.0, 0.0, 29.693]], "elements": ["O", "O", "O", "La", "Sc", "Sc", "La", "O", "O", "O", "O", "O", "O", "La", "Sc", "Sc", "La", "O", "O", "O", "O", "O", "O", "La", "Sc", "Sc", "La", "O", "O", "O", "O", "O", "O", "La", "Sc", "Sc", "La", "O", "O", "O", "Pd", "Pd", "Pd", "Pd", "Cu", "Cu", "Cu", "Cu", "Pd", "Pd", "Pd", "Pd", "Cu", "Cu", "Cu", "Cu", "Pd", "Pd", "Pd", "Pd", "Cu", "Cu", "Cu", "Cu", "Pd", "Pd", "Pd", "Pd", "Cu", "Cu", "Cu", "Cu"], "positions_angstrom": [[3.713, 4.114, 5.5], [3.713, 8.003, 5.502], [0.271, 2.022, 5.806], [2.697, 6.058, 6.321], [5.529, 0.083, 6.372], [5.529, 3.96, 6.371], [2.684, 2.023, 6.149], [0.149, 6.058, 6.53], [1.631, 3.757, 7.514], [1.63, 0.295, 7.516], [4.666, 3.684, 8.126], [4.666, 0.357, 8.128], [3.124, 6.056, 8.607], [0.253, 2.021, 9.157], [2.876, 8.07, 9.166], [2.877, 4.042, 9.165], [5.584, 6.056, 9.18], [2.703, 2.02, 9.693], [1.18, 4.453, 10.339], [1.18, 7.654, 10.339], [4.078, 4.469, 10.86], [4.078, 7.639, 10.86], [5.57, 2.02, 11.485], [2.652, 6.055, 11.972], [5.767, 8.067, 12.045], [5.767, 4.043, 12.045], [3.148, 2.021, 12.037], [0.216, 6.056, 12.603], [1.814, 3.706, 13.043], [1.818, 0.332, 13.04], [4.565, 3.698, 13.738], [4.567, 0.336, 13.741], [3.056, 6.055, 14.483], [5.575, 2.018, 15.137], [2.71, 0.043, 14.794], [2.709, 3.995, 14.796], [5.482, 6.054, 14.926], [2.999, 2.019, 15.357], [0.9, 4.159, 15.688], [0.901, 7.952, 15.687], [8.481, 2.013, 17.645], [8.458, 6.048, 17.817], [5.517, 2.012, 17.964], [5.498, 6.048, 17.95], [6.964, 4.046, 17.59], [6.964, -0.02, 17.59], [9.882, 4.042, 17.687], [9.882, -0.016, 17.685], [8.398, 4.043, 19.837], [8.398, -0.021, 19.837], [5.542, 4.004, 19.913], [5.542, 0.017, 19.912], [7.055, 2.011, 19.946], [6.981, 6.046, 19.994], [9.785, 2.01, 19.975], [9.847, 6.046, 20.012], [8.415, 2.018, 22.096], [8.415, 6.053, 22.096], [5.528, 2.018, 22.096], [5.528, 6.053, 22.096], [6.972, 4.036, 22.096], [6.972, -0.0, 22.096], [9.859, 4.036, 22.096], [9.859, -0.0, 22.096], [8.415, 4.036, 24.193], [8.415, -0.0, 24.193], [5.528, 4.036, 24.193], [5.528, -0.0, 24.193], [6.972, 2.018, 24.193], [6.972, 6.053, 24.193], [9.859, 2.018, 24.193], [9.859, 6.053, 24.193]]}, "structure_relaxed_by_DFT": {"cell_angstrom": [[5.776, 0.0, 0.0], [0.0, 8.071, 0.0], [0.0, 0.0, 29.693]], "elements": ["O", "O", "O", "La", "Sc", "Sc", "La", "O", "O", "O", "O", "O", "O", "La", "Sc", "Sc", "La", "O", "O", "O", "O", "O", "O", "La", "Sc", "Sc", "La", "O", "O", "O", "O", "O", "O", "La", "Sc", "Sc", "La", "O", "O", "O", "Pd", "Pd", "Pd", "Pd", "Cu", "Cu", "Cu", "Cu", "Pd", "Pd", "Pd", "Pd", "Cu", "Cu", "Cu", "Cu", "Pd", "Pd", "Pd", "Pd", "Cu", "Cu", "Cu", "Cu", "Pd", "Pd", "Pd", "Pd", "Cu", "Cu", "Cu", "Cu"], "positions_angstrom": [[3.713, 4.114, 5.5], [3.713, 8.003, 5.502], [0.271, 2.022, 5.806], [2.697, 6.058, 6.321], [5.529, 0.083, 6.372], [5.529, 3.96, 6.371], [2.684, 2.023, 6.149], [0.149, 6.058, 6.53], [1.631, 3.757, 7.514], [1.63, 0.295, 7.516], [4.666, 3.684, 8.126], [4.666, 0.357, 8.128], [3.124, 6.056, 8.607], [0.253, 2.021, 9.157], [2.876, 8.07, 9.166], [2.877, 4.042, 9.165], [5.584, 6.056, 9.18], [2.703, 2.02, 9.693], [1.18, 4.453, 10.339], [1.18, 7.654, 10.339], [4.073, 4.463, 10.857], [4.072, 7.649, 10.859], [5.589, 2.019, 11.517], [2.67, 6.055, 11.988], [5.77, 8.066, 12.025], [5.77, 4.044, 12.025], [3.125, 2.019, 12.054], [0.199, 6.054, 12.566], [1.784, 3.694, 13.084], [1.784, 0.344, 13.084], [4.57, 3.736, 13.725], [4.57, 0.303, 13.724], [3.04, 6.054, 14.472], [5.671, 2.019, 15.019], [2.737, 0.029, 14.819], [2.737, 4.008, 14.82], [5.521, 6.054, 14.866], [3.004, 2.018, 15.306], [0.914, 4.156, 15.703], [0.914, 7.952, 15.702], [8.483, 2.015, 17.576], [8.465, 6.05, 17.734], [5.522, 2.015, 17.867], [5.501, 6.05, 17.857], [6.97, 4.052, 17.605], [6.97, -0.022, 17.604], [9.882, 4.033, 17.706], [9.883, -0.004, 17.705], [8.403, 4.045, 19.808], [8.403, -0.014, 19.807], [5.552, 4.014, 19.861], [5.552, 0.016, 19.86], [7.054, 2.016, 19.844], [6.991, 6.051, 19.895], [9.8, 2.015, 19.88], [9.851, 6.051, 19.912], [8.422, 2.014, 22.014], [8.422, 6.05, 22.014], [5.534, 2.014, 22.014], [5.534, 6.05, 22.014], [6.978, 4.032, 22.014], [6.978, -0.004, 22.014], [9.866, 4.032, 22.014], [9.866, -0.004, 22.014], [8.422, 4.032, 24.111], [8.422, -0.004, 24.111], [5.534, 4.032, 24.111], [5.534, -0.004, 24.111], [6.978, 2.014, 24.111], [6.978, 6.05, 24.111], [9.866, 2.014, 24.111], [9.866, 6.05, 24.111]]}, "run_times": ["search of a film's placings with PET-MAD (72 atoms): 58 s on 16 vCPUs (AMD EPYC).", "r²SCAN+rVV10 relaxation of a slab, 5 runs (32 to 72 atoms): 81 to 296 s each on 16 vCPUs (Intel Xeon).", "r²SCAN+rVV10 levels of a slab (72 atoms): 78 s on 16 vCPUs (Intel Xeon)."]}